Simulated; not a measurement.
{"formula": "ScNbW4", "space_group": "F-43m", "property": "Bader charges", "method": {"name": "r²SCAN, with Bader's analysis of the density", "program": "our DFT code", "known_error": "In our tests on over 100 crystals, our DFT code's and VASP's mean charges of an element differed by 0.01 e in the median, and by about 0.3 e at most, in perchlorates, where our DFT code's match a calculation with all the electrons."}, "notes": ["A Bader charge is not an oxidation state: in a salt it's usually smaller, and in an alloy it also counts how the atoms share the space.", "Our own script averages the atoms' charges, and gives any maximum of the density on a bond between two like atoms of a non-metal or metalloid to those atoms.", "Electrons between the atoms, as in an electride, count as an atom's unless the density has a maximum there.", "The values leave out spin–orbit coupling."], "structure": {"cell": {"a": 7.534}, "sites": [["Sc", "4a", 0, 0, 0], ["Nb", "4c", 0.25, 0.25, 0.25], ["W", "16e", 0.6251, 0.6251, 0.6251]], "relaxed_in": "r²SCAN", "starting_structure": "a calculated one from the Alexandria database"}, "values": {"mean_charges_e": {"Sc": 1.6, "Nb": 0.94, "W": -0.63}, "mean_basin_volumes_Å3": {"Sc": 10.5, "Nb": 16.4, "W": 20.0}}, "ground_state": {"method": "r²SCAN", "program": "our DFT code", "energy_above_hull_meV_per_atom": 59, "magnetic_order": "none"}, "run_times": {"this_property": ["Our DFT code, r²SCAN single point with Bader charges (6 atoms, 1,024 k-points): 15 s on 4 vCPUs (AMD EPYC)."]}}